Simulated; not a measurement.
{"formula": "CaS3O10", "space_group": "P2_1/c", "property": "Bader charges", "method": {"name": "r²SCAN, with Bader's analysis of the density", "program": "our DFT code", "known_error": "In our tests on over 100 crystals, our DFT code's and VASP's mean charges of an element differed by 0.01 e in the median, and by about 0.3 e at most, in perchlorates, where our DFT code's match a calculation with all the electrons."}, "notes": ["Sites are numbered by element in the order of the structure's list, and are given only where an element's atoms differ by 0.05 e or more.", "A Bader charge is not an oxidation state: in a salt it's usually smaller, and in an alloy it also counts how the atoms share the space.", "Our own script averages the atoms' charges, and gives any maximum of the density on a bond between two like atoms of a non-metal or metalloid to those atoms.", "The remaining notes are on the crystal's structure and ground state.", "The gap in r²SCAN is typically 20 to 30% too narrow, by our tests."], "structure": {"cell": {"a": 8.425, "b": 9.075, "c": 12.935, "beta": 128.83}, "sites": [["Ca", "4e", 0.2259, 0.2253, 0.0228], ["S", "4e", 0.0556, 0.0763, 0.2128], ["S", "4e", 0.2961, 0.612, 0.1388], ["S", "4e", 0.3533, 0.6645, 0.502], ["O", "4e", 0.0078, 0.5759, 0.6728], ["O", "4e", 0.0918, 0.6552, 0.0795], ["O", "4e", 0.1182, 0.1609, 0.1497], ["O", "4e", 0.1646, 0.1045, 0.3511], ["O", "4e", 0.1784, 0.6497, 0.3488], ["O", "4e", 0.3196, 0.5644, 0.5716], ["O", "4e", 0.328, 0.0423, 0.6338], ["O", "4e", 0.3299, 0.6721, 0.0273], ["O", "4e", 0.4526, 0.6863, 0.26], ["O", "4e", 0.4608, 0.1578, 0.9793]], "relaxed_in": "r²SCAN", "starting_structure": "a calculated one from the Materials Project"}, "values": {"mean_charges_e": {"Ca": 1.74, "S": 3.97, "O": -1.37}, "charges_of_unlike_sites_e": {"S1": 3.94, "S2": 3.97, "S3": 4.01, "O1": -1.39, "O2": -1.4, "O3": -1.4, "O4": -1.39, "O5": -1.25, "O6": -1.38, "O7": -1.39, "O8": -1.27, "O9": -1.4, "O10": -1.39}, "mean_basin_volumes_Å3": {"Ca": 11.9, "S": 3.9, "O": 16.1}}, "ground_state": {"method": "r²SCAN", "program": "our DFT code", "energy_above_hull_meV_per_atom": 0, "magnetic_order": "none"}, "notes_on_the_results": {"notes": ["The basins leave out 4% of the cell, where the density is under 0.001 electrons per bohr³."]}, "run_times": {"this_property": ["Our DFT code, r²SCAN single point with Bader charges (56 atoms, 54 k-points): 51 s on 16 vCPUs (AMD EPYC)."]}}